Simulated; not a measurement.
{"formula": "Sc4NiGa", "space_group": "C2/c", "property": "plasma frequency and Fermi velocity", "method": {"name": "r²SCAN", "program": "The DFT code and BoltzTraP2 26.3.1", "known_error": "In our tests on 28 metals, its plasma frequencies missed the measured ones by 13% in the median and were mostly too high, most of all in the magnets Fe and FeSn, at 1.7 and 2.6 times the measured."}, "notes": ["BoltzTraP2 interpolated the bands from 1777 irreducible k-points. The sums over the Fermi surface are at 300 K, without spin–orbit coupling. The plasma frequency is Drude's, unscreened. All electrons are taken to have one mean free path λ, which isn't calculated. Correlations that make electrons heavier are left out.", "These are the figures of the magnetic order that is given, and can change much with that order."], "caution": "The crystal's structure or ground state is in some doubt; see the notes after the results.", "values": {"plasma_frequency_eV": 1.91, "rms_fermi_velocity_1e5_m_per_s": 1.81, "resistivity_times_mean_free_path_1e-16_ohm_m2": 26.5, "lowest_plasma_frequency_eV": 1.64, "highest_plasma_frequency_eV": 2.21, "resistivity_times_mean_free_path_along_best_axis_1e-16_ohm_m2": 20.0, "resistivity_times_mean_free_path_along_worst_axis_1e-16_ohm_m2": 35.0, "spin_polarisation_of_current_percent": 16}, "structure": {"cell": {"a": 8.137, "b": 12.446, "c": 5.394, "beta": 115.27}, "sites": [["Sc", "8f", 0.1189, 0.1783, 0.0786], ["Sc", "8f", 0.2113, 0.4307, 0.3189], ["Ni", "4e", 0, 0.0026, 0.25], ["Ga", "4e", 0, 0.6296, 0.25]], "relaxed_in": "r²SCAN", "starting_structure": "a calculated one from the Alexandria database"}, "ground_state": {"method": "r²SCAN", "program": "dft", "energy_above_hull_meV_per_atom": 99, "magnetic_order": "ferromagnetic", "kind_of_order_is_decided_in_this_method": false}, "notes_on_the_results": {"notes": ["The plasma frequency is 2.21 eV at 12° from [10−1], 1.81 at 13° from [101] and 1.64 along b, with a root mean square of 1.91.", "The resistivity times λ is 20.0 × 10⁻¹⁶ Ω m² at 17° from c, 29.0 at 17° from the normal to the bc plane and 35.0 along b, with a harmonic mean of 26.5.", "The mean plasma frequency is 1.45 eV for the majority spin and 1.24 eV for the minority spin, which add in squares. In these sums the two spins have 0.44 and 0.44 states per eV and atom, with root-mean-square velocities of 1.94 and 1.66 × 10⁵ m/s. With one relaxation time, the current's spin polarisation is 16%, in favour of the majority spin.", "The remaining notes are on the crystal's structure and ground state.", "The magnetic order is undecided, since the lowest states are too close to rank with confidence. DFT often gives a metal weak moments that the real one lacks, so this one's may not be real."]}, "run_times": {"this_property": ["r²SCAN single point with band energies, 10 runs (12 atoms, 360 k-points, spin-polarised): from 37 s (bands at 104 k-points) to 71 s (bands at 593 k-points) on 16 vCPUs (AMD EPYC), summing to 8.2 min.", "BoltzTraP2, band interpolation and Boltzmann transport, 4 runs (12 atoms): from 5 s (19 bands, 104 irreducible k-points) to 17 s (20 bands, 1,777 irreducible k-points) on 4 vCPUs (AMD EPYC), summing to 38 s.", "Together these used 2.2 vCPU-hours."]}}